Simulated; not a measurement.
{"formula": "SrSi2O5", "space_group": "Cmce", "property": "Raman spectrum", "method": {"name": "harmonic modes at Γ, from force constants, Born charges and Raman tensors by perturbation theory in r²SCAN, with Placzek's formula for a powder's areas at 532 nm and 300 K, off resonance", "program": "The DFT code, with our own scripts for the modes, their symmetries and their areas", "known_error": "In our tests on 40 insulators, half of 110 measured Raman lines were met within 1.4%, and nine in ten within 7%; the line of largest area was the one that is measured strongest in 8 of 10 crystals (whose spectra we took from memory), and no efficiency was set against a measured one."}, "notes": ["Strongest means of largest area. Widths aren't calculated, and a narrow line may stand taller.", "Only a few kinds of bond are examined in naming a mode's motion, so it may also stretch others.", "The remaining notes are on the crystal's structure and ground state.", "The gap in r²SCAN is typically 20 to 30% too narrow, by our tests."], "caution": "Some of these results are doubtful; see the notes after them.", "structure": {"cell": {"a": 5.242, "b": 9.29, "c": 13.467}, "sites": [["Sr", "8f", 0, 0.1591, 0.0836], ["Si", "8f", 0, 0.008, 0.6381], ["Si", "8f", 0, 0.1764, 0.8172], ["O", "8e", 0.25, 0.2515, 0.25], ["O", "8f", 0, 0.0144, 0.7569], ["O", "8f", 0, 0.1626, 0.3977], ["O", "16g", 0.2455, 0.0924, 0.9066]], "relaxed_in": "r²SCAN", "starting_structure": "a measured one from the Crystallography Open Database"}, "values": {"lines_allowed_by_symmetry": 48, "strongest_line_cm-1": 873, "strongest_line_percent_of_area": 14, "strongest_line_efficiency_1e-9_per_cm_per_sr": 14, "total_efficiency_1e-9_per_cm_per_sr": 97, "lines": [{"frequency_cm-1": 60, "symmetry": "Ag", "area_percent_of_strongest": 13, "kinetic_energy_and_motion": "O 38%, Sr 34%, Si 28%"}, {"frequency_cm-1": 64, "symmetry": "B1g", "area_percent_of_strongest": "<1", "kinetic_energy_and_motion": "O 37%, Sr 34%, Si 29%"}, {"frequency_cm-1": 103, "symmetry": "B3g", "area_percent_of_strongest": "<1", "kinetic_energy_and_motion": "Sr 85%"}, {"frequency_cm-1": 110, "symmetry": "Ag", "area_percent_of_strongest": 92, "kinetic_energy_and_motion": "Sr 97%"}, {"frequency_cm-1": 134, "symmetry": "B3g", "area_percent_of_strongest": 1, "kinetic_energy_and_motion": "Sr 65%, O 19%, Si 16%"}, {"frequency_cm-1": 139, "symmetry": "B2g", "area_percent_of_strongest": "<1", "kinetic_energy_and_motion": "Sr 83%"}, {"frequency_cm-1": 154, "symmetry": "B3g", "area_percent_of_strongest": "<1", "kinetic_energy_and_motion": "Si 37%, O 37%, Sr 27%"}, {"frequency_cm-1": 176, "symmetry": "B1g", "area_percent_of_strongest": "<1", "kinetic_energy_and_motion": "O 67%, Sr 27%"}, {"frequency_cm-1": 190, "symmetry": "Ag", "area_percent_of_strongest": "<1", "kinetic_energy_and_motion": "Sr 67%, O 22%"}, {"frequency_cm-1": 206, "symmetry": "B1g", "area_percent_of_strongest": 2, "kinetic_energy_and_motion": "O 53%, Sr 37%"}, {"frequency_cm-1": 218, "symmetry": "B3g", "area_percent_of_strongest": 1, "kinetic_energy_and_motion": "O 50%, Si 28%, Sr 23%"}, {"frequency_cm-1": 253, "symmetry": "B2g", "area_percent_of_strongest": 12, "kinetic_energy_and_motion": "O 64%, Si 23%"}, {"frequency_cm-1": 257, "symmetry": "B2g", "area_percent_of_strongest": "<1", "kinetic_energy_and_motion": "O 92%"}, {"frequency_cm-1": 282, "symmetry": "B1g", "area_percent_of_strongest": "<1", "kinetic_energy_and_motion": "O 83%"}, {"frequency_cm-1": 300, "symmetry": "Ag", "area_percent_of_strongest": 25, "kinetic_energy_and_motion": "O 59%, Si 41%"}, {"frequency_cm-1": 306, "symmetry": "B1g", "area_percent_of_strongest": 3, "kinetic_energy_and_motion": "O 78%, Si 22%"}, {"frequency_cm-1": 344, "symmetry": "B3g", "area_percent_of_strongest": "<1", "kinetic_energy_and_motion": "Si 51%, O 49%"}, {"frequency_cm-1": 351, "symmetry": "B2g", "area_percent_of_strongest": "<1", "kinetic_energy_and_motion": "O 88%"}, {"frequency_cm-1": 360, "symmetry": "B3g", "area_percent_of_strongest": 19, "kinetic_energy_and_motion": "O 75%, Si 24%"}, {"frequency_cm-1": 369, "symmetry": "Ag", "area_percent_of_strongest": 25, "kinetic_energy_and_motion": "O 59%, Si 41%"}, {"frequency_cm-1": 388, "symmetry": "B1g", "area_percent_of_strongest": 5, "kinetic_energy_and_motion": "O 94%"}, {"frequency_cm-1": 401, "symmetry": "Ag", "area_percent_of_strongest": 9, "kinetic_energy_and_motion": "O 94%"}, {"frequency_cm-1": 408, "symmetry": "B2g", "area_percent_of_strongest": "<1", "kinetic_energy_and_motion": "O 84%, Si 15%"}, {"frequency_cm-1": 441, "symmetry": "B3g", "area_percent_of_strongest": 2, "kinetic_energy_and_motion": "O 86%"}, {"frequency_cm-1": 452, "symmetry": "Ag", "area_percent_of_strongest": 52, "kinetic_energy_and_motion": "Si 54%, O 46%"}, {"frequency_cm-1": 482, "symmetry": "B2g", "area_percent_of_strongest": "<1", "kinetic_energy_and_motion": "O 86%"}, {"frequency_cm-1": 483, "symmetry": "B3g", "area_percent_of_strongest": "<1", "kinetic_energy_and_motion": "O 73%, Si 27%"}, {"frequency_cm-1": 485, "symmetry": "B1g", "area_percent_of_strongest": 12, "kinetic_energy_and_motion": "O 78%, Si 22%"}, {"frequency_cm-1": 502, "symmetry": "Ag", "area_percent_of_strongest": 73, "kinetic_energy_and_motion": "O 81%, Si 19%"}, {"frequency_cm-1": 503, "symmetry": "B1g", "area_percent_of_strongest": 2, "kinetic_energy_and_motion": "O 74%, Si 26%"}, {"frequency_cm-1": 587, "symmetry": "B3g", "area_percent_of_strongest": "<1", "kinetic_energy_and_motion": "O 71%, Si 29%"}, {"frequency_cm-1": 609, "symmetry": "B2g", "area_percent_of_strongest": 3, "kinetic_energy_and_motion": "Si 59%, O 41%; stretches Si–O"}, {"frequency_cm-1": 632, "symmetry": "B2g", "area_percent_of_strongest": 6, "kinetic_energy_and_motion": "O 89%"}, {"frequency_cm-1": 634, "symmetry": "Ag", "area_percent_of_strongest": 12, "kinetic_energy_and_motion": "Si 56%, O 43%; stretches Si–O"}, {"frequency_cm-1": 660, "symmetry": "Ag", "area_percent_of_strongest": 99, "kinetic_energy_and_motion": "O 89%"}, {"frequency_cm-1": 667, "symmetry": "B3g", "area_percent_of_strongest": "<1", "kinetic_energy_and_motion": "O 61%, Si 38%; stretches Si–O"}, {"frequency_cm-1": 688, "symmetry": "B3g", "area_percent_of_strongest": "<1", "kinetic_energy_and_motion": "O 73%, Si 26%; stretches Si–O"}, {"frequency_cm-1": 743, "symmetry": "Ag", "area_percent_of_strongest": 73, "kinetic_energy_and_motion": "O 70%, Si 30%; stretches Si–O"}, {"frequency_cm-1": 745, "symmetry": "B1g", "area_percent_of_strongest": 2, "kinetic_energy_and_motion": "O 86%; stretches Si–O"}, {"frequency_cm-1": 799, "symmetry": "B1g", "area_percent_of_strongest": 2, "kinetic_energy_and_motion": "O 50%, Si 50%; stretches Si–O"}, {"frequency_cm-1": 806, "symmetry": "B2g", "area_percent_of_strongest": 12, "kinetic_energy_and_motion": "Si 53%, O 47%; stretches Si–O"}, {"frequency_cm-1": 814, "symmetry": "B3g", "area_percent_of_strongest": 12, "kinetic_energy_and_motion": "O 59%, Si 41%; stretches Si–O"}, {"frequency_cm-1": 826, "symmetry": "Ag", "area_percent_of_strongest": 7, "kinetic_energy_and_motion": "O 51%, Si 49%; stretches Si–O"}, {"frequency_cm-1": 841, "symmetry": "B3g", "area_percent_of_strongest": "<1", "kinetic_energy_and_motion": "O 78%, Si 22%; stretches Si–O"}, {"frequency_cm-1": 873, "symmetry": "Ag", "area_percent_of_strongest": 100, "kinetic_energy_and_motion": "O 85%; stretches Si–O"}, {"frequency_cm-1": 873, "symmetry": "B3g", "area_percent_of_strongest": "<1", "kinetic_energy_and_motion": "O 95%; stretches Si–O"}, {"frequency_cm-1": 1003, "symmetry": "Ag", "area_percent_of_strongest": 29, "kinetic_energy_and_motion": "O 62%, Si 38%; stretches Si–O"}, {"frequency_cm-1": 1124, "symmetry": "B3g", "area_percent_of_strongest": "<1", "kinetic_energy_and_motion": "O 65%, Si 35%; stretches Si–O"}], "optical_modes_by_where_symmetry_allows_them": {"Raman": "14Ag + 10B1g + 9B2g + 15B3g", "infrared": "14B1u + 13B2u + 9B3u", "neither Raman nor infrared": "9Au"}, "mean_electronic_permittivity": 3.19}, "ground_state": {"method": "r²SCAN", "program": "dft", "energy_above_hull_meV_per_atom": 117, "magnetic_order": "none"}, "notes_on_the_results": {"notes": ["The line at 660 cm⁻¹ is 99% as strong as the strongest, so a small error could make them change places.", "In the vibration at 873 cm⁻¹, with the largest move of an atom taken as 0.1 Å, the first-order changes of length include −0.10 to +0.12 Å for Si–O (1.60 to 1.85 Å long, and changing most at 1.66) and −0.07 to 0.00 Å for Sr–O (2.63 to 3.00 Å long, and changing most at 3.00).", "A separate calculation of its harmonic spectrum, by frozen waves, found no imaginary mode at its own wavevectors.", "The remaining notes are on the crystal's structure and ground state.", "Learned potentials relaxed some other structures of this formula and put them higher, and DFT didn't calculate them, so one may still be lower."]}, "run_times": {"this_property": ["r²SCAN DFPT Γ-point phonons, permittivity and Born charges with their ground state (32 atoms, 30 k-points, further k-points of its own for the field's response): 70 s on 16 vCPUs (AMD EPYC).", "r²SCAN DFPT Raman tensors and χ⁽²⁾ with their ground state (32 atoms, 18 k-points, 50-point k-mesh for the density and further k-points of its own for the field's response): 69 s on 16 vCPUs (AMD EPYC).", "Together these used 37 vCPU-minutes."]}}